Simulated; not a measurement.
{"formula": "SrMgIn2I6", "space_group": "R3", "property": "electric field gradients and quadrupole couplings", "method": {"name": "r²SCAN+rVV10", "program": "dft", "known_error": "In our tests on 74 crystals, 83 quadrupole couplings of various elements lay typically 10% from the measured ones, and within 25% four times in five, though small ones can be far off."}, "notes": ["The gradients are for atoms at rest. Vzz is the tensor's principal value of largest size. A coupling is the size of eQVzz/h, for the isotope's tabulated quadrupole moment Q (Stone, IAEA, INDC(NDS)-0833, 2021). A site's number counts its element's sites in the structure's order.", "Spin–orbit coupling is left out, which can move the gradients at and beside In and I. In our tests it moved some heavy elements' by next to nothing, and Bi's in Bi₂Se₃ by over half.", "The remaining notes are on the crystal's structure and ground state.", "The gap of a halide in r²SCAN+rVV10 is typically 25 to 35% too narrow, by our tests.", "With spin–orbit coupling a gap in r²SCAN+rVV10 is usually too narrow, so it needn't be nearer the real one than the gap without."], "values": {"sites": {"Sr": {"Vzz_1e21_V_per_m2": 1.28, "asymmetry": 0.0, "isotope": "87Sr", "quadrupole_coupling_size_MHz": 9.46, "highest_NQR_line_MHz": 1.58}, "Mg": {"Vzz_1e21_V_per_m2": 0.07, "asymmetry": 0.0, "isotope": "25Mg", "quadrupole_coupling_size_MHz": 0.337, "highest_NQR_line_MHz": 0.101}, "In1": {"Vzz_1e21_V_per_m2": 0.58, "asymmetry": 0.0, "isotope": "115In", "quadrupole_coupling_size_MHz": 10.9, "highest_NQR_line_MHz": 1.81}, "In2": {"Vzz_1e21_V_per_m2": 1.78, "asymmetry": 0.0, "isotope": "115In", "quadrupole_coupling_size_MHz": 33.3, "highest_NQR_line_MHz": 5.54}, "I1": {"Vzz_1e21_V_per_m2": 17.0, "asymmetry": 0.59, "Vzz_axis": "towards a neighbouring Mg", "isotope": "127I", "quadrupole_coupling_size_MHz": 283, "highest_NQR_line_MHz": 80.2}, "I2": {"Vzz_1e21_V_per_m2": 12.6, "asymmetry": 0.79, "Vzz_axis": "towards a neighbouring Mg", "isotope": "127I", "quadrupole_coupling_size_MHz": 209, "highest_NQR_line_MHz": 57.2}}}, "structure": {"cell": {"a": 8.371, "c": 20.461}, "sites": [["Sr", "3a", 0, 0, 0], ["Mg", "3a", 0, 0, 0.498], ["In", "3a", 0, 0, 0.2872], ["In", "3a", 0, 0, 0.7911], ["I", "9b", 0.014, 0.4092, 0.2405], ["I", "9b", 0.0785, 0.7128, 0.0781]], "relaxed_in": "r²SCAN+rVV10", "starting_structure": "a calculated one from the Alexandria database"}, "ground_state": {"method": "r²SCAN+rVV10", "program": "dft", "energy_above_hull_meV_per_atom": 77, "magnetic_order": "none"}, "notes_on_the_results": {"notes": ["By Löwdin's projections, I1's p orbital along the axis of Vzz holds 1.79 electrons, and the two across it 1.83 each on average; I2's p orbital along the axis of Vzz holds 1.80 electrons, and the two across it 1.81 each on average. These counts move charge from anions to cations, so they compare only between sites with like neighbours, and to about 0.03 electron. In our tests an imbalance of under 0.2 electron followed the gradient poorly."]}, "run_times": {"this_property": ["r²SCAN+rVV10 single point with electric field gradients (10 atoms, 98 k-points): 34 s on 4 vCPUs (Intel Xeon).", "r²SCAN+rVV10 single point (10 atoms, 98 k-points): 45 s on 4 vCPUs (Intel Xeon).", "Together these used 5.3 vCPU-minutes."]}}